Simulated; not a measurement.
{"formula": "ZnO", "crystal": "ZnO", "space_group": "P6_3mc", "property": "how much a point defect lowers the lattice thermal conductivity", "of": {"defect": "C between the atoms", "charge": 1, "unpaired_electrons": 1, "masses_amu": {"C": 12.0}, "1e20_per_cm3_as_percent_of_the_atoms": 0.12}, "series": ["Defects between the atoms in ZnO, at a charge of +1, as scatterers of heat", "C between the atoms in ZnO, at each charge, as a scatterer of heat", "C between the atoms in different crystals, at a charge of +1, as a scatterer of heat"], "method": {"programs": "VASP 6.6.1 for the forces, phono3py 4.13 for three-phonon scattering and the Boltzmann equation, FourPhonon 1.3 for four-phonon scattering, and our own scripts for the sum over the three lowest branches, isotope scattering (by Tamura's formula), relaxations, force constants and T-matrix", "steps": ["The defect's spin and starting structure were taken from a separate search of ours in VASP, among several structures.", "It was relaxed in r²SCAN in supercells of 72 and 192 sites, and from r²SCAN's structure in HSE06 and in PBEsol in 72, each at that method's own lattice constants, in a uniform background charge, with its spin held. Since one k-point can distort a defect in the small supercell, r²SCAN relaxed it there with 3 symmetric ones, and the force that one alone then leaves was taken out of the other two methods' relaxations. Its distances and stretching constants are given for the large supercell in r²SCAN, and for the small one in the other two. ", "In each of those, force constants were calculated for the guest and its first neighbours, and for any far-moved or spin-bearing atoms and their neighbours, by moves of ±0.02 Å, with symmetry used for equivalent atoms. In r²SCAN's small supercell that was done for the nearest 20 atoms, out to about the second neighbours, and every method takes the outer ones' part from there. HSE06 and PBEsol take the change from the small supercell to the large one from r²SCAN. Further out, to about 9 Å, the change in the force constants comes from the defect's strain and the pure crystal's third-order constants.", "Each phonon's rate of scattering is the T-matrix's, which holds to all orders for one defect in an endless crystal (after Mingo and others, 2010). It's averaged over the defect's orientations, multiplied by the concentration, and added to the phonon's other rates. A rate that is given for a frequency is a weighted mean over the phonons within about 12% of it, each scaled to it as the fourth power (or within about 20% and as the square, for the pure crystal's). So near a sharp resonance it can be far from the rate at that very frequency. Mass and bonds interfere, so their separate parts don't add up to the whole. A resonance here is a frequency at which one scattering channel's phase shift rises through an odd multiple of π/2, where that channel scatters as strongly as it can. It may be sharp or very broad, and is counted only if the shift goes on by at least 0.1π before it falls back. The shifts are found with the crystal's spectrum smoothed over about 0.2% of its highest frequency, so a resonance that needs a sharper feature of that spectrum, such as a flat band's edge, isn't counted. In 200 tests on coarser grids of frequencies and wavevectors, 96% gave the same result within 3%. In the others the lowest resonance moved by up to 60%, or was found on only one grid.", "The pure crystal was relaxed in each method, at 0 K and with no thermal expansion. HSE06's was relaxed in r²SCAN with the hybrid's change in the forces and stress added, as found in a supercell of 72 atoms.", "Its harmonic force constants come from moving each atom by ±0.02 Å, in r²SCAN in a supercell of 192 atoms. HSE06's and PBEsol's are those, plus the method's own difference from r²SCAN in 72 atoms. Each supercell has one k-point, away from Γ, and a cutoff of 420 eV. The dipoles' long-range part has VASP's Born charges in PBEsol, and the electronic permittivity in r²SCAN from our DFT code. It's multiplied by 1.09 in HSE06 and 0.88 in PBEsol, as fitted to their distant force constants.", "Its third- and fourth-order constants were fitted to the forces in small, randomly shaken supercells, in r²SCAN and in PBEsol. HSE06 has no fit of its own. It takes r²SCAN's, with the third order multiplied by 0.94, the ratio of the two methods' cubic forces in one shaken supercell.", "The conductivity is the lattice's alone, with three-phonon, four-phonon and natural isotope scattering, and is a mean over directions unless one is named. Relaxation times were summed over a mesh of 10,625 wavevectors, except in the three lowest branches, which our own script summed over 6,000 distinct ones that crowd towards Γ. There the three- and four-phonon rates are interpolated, with the three-phonon ones near Γ calculated on meshes two and four times as fine. For longer waves than were calculated, both are taken to fall as the square of the frequency. What the full solution of the Boltzmann equation adds to the relaxation times' result was taken from a mesh of 2,025 wavevectors, and the tunnelling between branches was added."], "known_error": "This method missed our pass mark against measurements at 300 K. For 11 impurities that give few free carriers, r²SCAN's added thermal resistivity is typically off by a factor of 1.6, either way, where the mark was 1.5. The worst three are off by 2.5 to 3, and the conductivity itself typically by 22%. Of 21 pairs of their samples that differ clearly, 15 are in the right order. A twelfth impurity gave no result. No oxide or interstitial is in that check. It's much worse for dopants that give free carriers. For five in Si, 3C-SiC and GaN, the measured added resistivity is typically four times r²SCAN's, and can be far more, probably because the carriers' own scattering is left out. So these values aren't those of a crystal with that many free carriers. The change in the force constants is cut off beyond the nearest atoms, in every method alike. Against r²SCAN's own forces for a frozen sound wave, on ten dopants, that put the bonds' part of the scattering off by about 10% in the middle of the acoustic band, and by a typical factor of 1.5 (2.7 at worst) at the lowest frequencies tested, either way. Against published calculations of 12 defects, r²SCAN's added resistivity is within 40% for nine. For three shallow dopants it's about two to four times smaller than theirs, which we haven't explained."}, "results": {"r²SCAN": {"mean_conductivity_at_300_K_without_free_carriers_W_per_m_K": {"pure": 45.6, "1e17 per cm³": 45.6, "1e18 per cm³": 45.2, "1e19 per cm³": 41.9, "1e20 per cm³": 28.4, "1e21 per cm³": 11.6}, "defects_per_cm3_that_lower_it_by": {"a tenth": 1.3e+19, "half": 2e+20}, "with_1e20_defects_per_cm3": {"fall_at_300_K_percent": 38, "added_thermal_resistivity_at_300_K_m_K_per_kW": 13, "conductivity_at_300_K_with_part_of_the_scattering_W_per_m_K": {"the change of the bonds alone, as if the guest had no mass": 28.8}, "other_conductivities_W_per_m_K": {"across c, at 300 K": {"pure": 44.1, "with_defects": 27.8}, "along c, at 300 K": {"pure": 48.6, "with_defects": 29.6}, "at 200 K": {"pure": 77.9, "with_defects": 40.5}, "at 400 K": {"pure": 31.5, "with_defects": 21.9}, "at 600 K": {"pure": 18.9, "with_defects": 14.8}, "with boundaries that limit free paths to 20 nm, at 300 K": {"pure": 11.0, "with_defects": 8.76}, "with boundaries that limit free paths to 100 nm, at 300 K": {"pure": 22.2, "with_defects": 15.0}, "with boundaries that limit free paths to 1000 nm, at 300 K": {"pure": 36.3, "with_defects": 22.3}}, "below_which_half_of_the_heat_is_carried_by_relaxation_times_at_300_K": {"frequency_THz": {"pure": 2.4}, "free_path_nm": {"pure": 98}}, "mean_scattering_rates_of_phonons_at_300_K_per_ns": {"1.5 THz": {"in_the_pure_crystal": 14}, "2 THz": {"by_the_defects": 57, "by_their_bonds_alone": 52, "in_the_pure_crystal": 22}, "3 THz": {"by_the_defects": 71, "by_their_bonds_alone": 69, "in_the_pure_crystal": 72}, "4 THz": {"by_the_defects": 64, "by_their_bonds_alone": 64, "in_the_pure_crystal": 120}}}, "lowest_resonance": {"frequency_THz": 2.1}, "the_guest's_neighbours": [{"to": "1 O", "distance_Å": 1.22, "stretching_constant_eV_per_Å2": 71.4}, {"to": "2 Zn", "distance_Å": 2.04, "stretching_constant_eV_per_Å2": 4.6}], "principal_stiffnesses_against_moving_that_atom_alone_eV_per_Å2": {"C": [4.1, 11.0, 75.2]}}, "HSE06": {"mean_conductivity_at_300_K_without_free_carriers_W_per_m_K": {"pure": 51.5, "1e17 per cm³": 51.5, "1e18 per cm³": 51.1, "1e19 per cm³": 47.5, "1e20 per cm³": 32.6, "1e21 per cm³": 13.7}, "defects_per_cm3_that_lower_it_by": {"a tenth": 1.3e+19, "half": 2.1e+20}, "with_1e20_defects_per_cm3": {"fall_at_300_K_percent": 37, "added_thermal_resistivity_at_300_K_m_K_per_kW": 11, "conductivity_at_300_K_with_part_of_the_scattering_W_per_m_K": {"the change of the bonds alone, as if the guest had no mass": 33.0}, "other_conductivities_W_per_m_K": {"across c, at 300 K": {"pure": 50.4, "with_defects": 32.3}, "along c, at 300 K": {"pure": 53.7, "with_defects": 33.1}, "at 200 K": {"pure": 88.8, "with_defects": 47.3}, "at 400 K": {"pure": 35.4, "with_defects": 24.8}, "at 600 K": {"pure": 21.1, "with_defects": 16.6}, "with boundaries that limit free paths to 20 nm, at 300 K": {"pure": 11.0, "with_defects": 8.74}, "with boundaries that limit free paths to 100 nm, at 300 K": {"pure": 22.6, "with_defects": 15.3}, "with boundaries that limit free paths to 1000 nm, at 300 K": {"pure": 39.1, "with_defects": 24.0}}, "below_which_half_of_the_heat_is_carried_by_relaxation_times_at_300_K": {"frequency_THz": {"pure": 2.3}, "free_path_nm": {"pure": 140}}, "mean_scattering_rates_of_phonons_at_300_K_per_ns": {"1.5 THz": {"in_the_pure_crystal": 11}, "2 THz": {"by_the_defects": 33, "by_their_bonds_alone": 29, "in_the_pure_crystal": 18}, "3 THz": {"by_the_defects": 77, "by_their_bonds_alone": 75, "in_the_pure_crystal": 66}, "4 THz": {"by_the_defects": 71, "by_their_bonds_alone": 70, "in_the_pure_crystal": 130}}}, "lowest_resonance": {"frequency_THz": 2.2}, "the_guest's_neighbours": [{"to": "1 O", "distance_Å": 1.2, "stretching_constant_eV_per_Å2": 78.9}, {"to": "2 Zn"}], "principal_stiffnesses_against_moving_that_atom_alone_eV_per_Å2": {"C": [4.2, 10.0, 83.9]}}, "PBEsol": {"mean_conductivity_at_300_K_without_free_carriers_W_per_m_K": {"pure": 44.0, "1e17 per cm³": 43.9, "1e18 per cm³": 43.5, "1e19 per cm³": 40.3, "1e20 per cm³": 27.3, "1e21 per cm³": 11.0}, "defects_per_cm3_that_lower_it_by": {"a tenth": 1.3e+19, "half": 1.9e+20}, "with_1e20_defects_per_cm3": {"fall_at_300_K_percent": 38, "added_thermal_resistivity_at_300_K_m_K_per_kW": 14, "conductivity_at_300_K_with_part_of_the_scattering_W_per_m_K": {"the change of the bonds alone, as if the guest had no mass": 27.6}, "other_conductivities_W_per_m_K": {"across c, at 300 K": {"pure": 42.8, "with_defects": 26.8}, "along c, at 300 K": {"pure": 46.3, "with_defects": 28.2}, "at 200 K": {"pure": 75.2, "with_defects": 38.7}, "at 400 K": {"pure": 30.4, "with_defects": 21.0}, "at 600 K": {"pure": 17.9, "with_defects": 14.0}, "with boundaries that limit free paths to 20 nm, at 300 K": {"pure": 10.4, "with_defects": 8.23}, "with boundaries that limit free paths to 100 nm, at 300 K": {"pure": 20.8, "with_defects": 14.1}, "with boundaries that limit free paths to 1000 nm, at 300 K": {"pure": 34.5, "with_defects": 21.1}}, "below_which_half_of_the_heat_is_carried_by_relaxation_times_at_300_K": {"frequency_THz": {"pure": 2.2}, "free_path_nm": {"pure": 110}}, "mean_scattering_rates_of_phonons_at_300_K_per_ns": {"1.5 THz": {"by_the_defects": 7.7, "by_their_bonds_alone": 7.4, "in_the_pure_crystal": 13}, "2 THz": {"by_the_defects": 56, "by_their_bonds_alone": 52, "in_the_pure_crystal": 22}, "3 THz": {"by_the_defects": 67, "by_their_bonds_alone": 66, "in_the_pure_crystal": 77}, "4 THz": {"by_the_defects": 59, "by_their_bonds_alone": 58, "in_the_pure_crystal": 120}}}, "lowest_resonance": {"frequency_THz": 2.2}, "the_guest's_neighbours": [{"to": "1 O", "distance_Å": 1.22, "stretching_constant_eV_per_Å2": 66.6}, {"to": "2 Zn", "stretching_constant_eV_per_Å2": 5.0}], "principal_stiffnesses_against_moving_that_atom_alone_eV_per_Å2": {"C": [3.8, 11.3, 71.7]}}}, "structure": {"host": {"cell_in_Å": {"r²SCAN": {"a": 3.241, "c": 5.22}, "HSE06": {"a": 3.255, "c": 5.244}, "PBEsol": {"a": 3.236, "c": 5.225}}, "sites_in_r²SCAN": [["Zn", "2b", 0.3333, 0.6667, -0.0003], ["O", "2b", 0.3333, 0.6667, 0.3793]], "starting_structure": "a measured one from the Crystallography Open Database"}, "the_guest's_place_in_r²SCAN_as_fractions_of_the_cell": [0.455, 0.727, 0.424], "nearby_atoms_in_r²SCAN_in_Å_from_the_guest_with_x_along_a_and_y_in_the_plane_of_a_and_b": [["C", 0.0, 0.0, 0.0], ["O", -0.83, -0.48, -0.75], ["Zn", 1.56, -1.2, 0.54], ["Zn", -0.26, 1.95, 0.54], ["Zn", -2.34, -1.35, 0.52], ["Zn", -0.38, -0.22, -2.86], ["O", 3.01, -0.16, -0.24], ["O", 1.37, 2.68, -0.24], ["O", 1.37, -1.12, 2.48], ["Zn", -0.27, -0.16, 3.03], ["O", -0.29, 1.75, 2.48], ["O", -1.91, -1.1, 2.38], ["O", -1.91, 2.65, -0.22], ["O", 1.34, -2.97, -0.22], ["O", 1.33, -1.12, -2.9], ["O", -0.3, 1.71, -2.9], ["Zn", 2.97, 1.72, 0.4]]}, "notes": {"on all the methods": ["These values are for this defect alone, spread at random, with no clusters or precipitates. The higher concentrations may be far more than the crystal can dissolve.", "A charged defect comes with free carriers or with other defects that balance its charge, and their own scattering is left out, as is any heat that carriers conduct. For a shallow dopant, the free carriers can scatter more than the dopant does.", "The charge's pull on the ions is included only within the supercell. In 16 tests in r²SCAN, carrying it on to 11 Å by Coulomb's law typically raised the added resistivity by about 10% (from −4 to +21%), so it's probably a little low here, unless other charges screen that pull. The rates at the lowest frequencies typically rose by half, and at most nearly threefold, while some others fell. In 56 more tests it moved the lowest resonance by over 10% in about a tenth, and at most by a factor of two.", "Scattering by the defect's spin, or by its hopping between equivalent distortions, is left out.", "Spin–orbit coupling is left out.", "In r²SCAN, the added resistivity at 1e20 per cm³ changes by 4% without the finest mesh of wavevectors, by relaxation times, and by 7.5% if the second neighbours' own force constants come from the strain alone.", "In the small supercell, one k-point leaves a force of up to 0.18 eV/Å in r²SCAN on the structure that was relaxed with several. So the defect feels its periodic images strongly there, and the other methods' differences from r²SCAN are less sure.", "The pure crystal's own force constants and scattering rates were calculated once beforehand, in 715 core-hours, which the runs below leave out.", "VASP prints its BRMIX warning once in a charged cell's first, rough run, since that starts from neutral atoms' density. That one is harmless."], "on r²SCAN": ["An atom beside the defect is held so loosely that it would move by 0.22 Å (root mean square) along its softest direction at 300 K, against 0.09 Å in the pure crystal. Harmonic force constants describe that poorly, so these values are rough."], "on HSE06": ["An atom beside the defect is held so loosely that it would move by 0.22 Å (root mean square) along its softest direction at 300 K, against 0.09 Å in the pure crystal. Harmonic force constants describe that poorly, so these values are rough."], "on PBEsol": ["An atom beside the defect is held so loosely that it would move by 0.20 Å (root mean square) along its softest direction at 300 K, against 0.09 Å in the pure crystal. Harmonic force constants describe that poorly, so these values are rough."]}, "run_times": ["r²SCAN relaxation in VASP, 6 runs (73 to 193 atoms): 612 to 7,417 s each on 32 vCPUs (AMD EPYC).", "r²SCAN relaxation in VASP (73 atoms): 434 s on 16 vCPUs (Intel Xeon).", "r²SCAN force constants in VASP, 14 runs (73 atoms): 884 to 2,345 s each on 16 vCPUs (AMD EPYC, Intel Xeon).", "the change in the force constants, and the supercell's stability, 8 runs: 1 to 2 s each on 4 vCPUs (AMD EPYC, Intel Xeon).", "r²SCAN force constants in VASP, 9 runs (193 atoms): 6,146 to 12,932 s each on 32 vCPUs (AMD EPYC, Intel Xeon).", "the T-matrix, and the Boltzmann equation in phono3py, 3 runs: 306 to 359 s each on 16 vCPUs (AMD EPYC, Intel Xeon).", "the scattering's phase shifts, for any resonances, 3 runs: 66 to 76 s each on 16 vCPUs (Intel Xeon).", "HSE06 relaxation in VASP (73 atoms): 1,432 s on 32 vCPUs (AMD EPYC).", "HSE06 single point, with the orbitals' phases, in VASP (73 atoms): 1,035 s on 32 vCPUs (Intel Xeon).", "HSE06 force constants in VASP, 9 runs (73 atoms): 2,524 to 4,431 s each on 32 vCPUs (AMD EPYC, Intel Xeon).", "PBEsol relaxation in VASP (73 atoms): 672 s on 16 vCPUs (Intel Xeon).", "PBEsol force constants in VASP, 3 runs (73 atoms): 769 to 2,379 s each on 16 vCPUs (AMD EPYC)."]}